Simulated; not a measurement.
{"material": "amorphous Ta₀.₈B₀.₂O₂.₃ on Si₃Ge", "family": "amorphous insulators on silicon, germanium and other cubic channels", "design": {"channel": "Si3Ge", "host": "Ta", "guest": "B", "share": 0.2, "nitrogen": 0}, "what": "one periodic stack of amorphous Ta₀.₈B₀.₂O₂.₃ and Si₃Ge(001), with two interfaces", "formula": "Ta27B7Ge24O94Si64", "method": "A stack is periodic, with two abrupt interfaces on Si₃Ge(001), and has no native oxide, interlayer, hydrogen or fixed charge. The insulator has just enough extra anions to take the electrons of the faces' cut bonds. The channel is an unstrained, ordered cell of eight atoms, and not a random alloy. The insulator was melted and quenched between the faces by the learned potential PET-MAD, with every mass set to 25 u, under restraints that keep the channel whole, its back bonds free of anions, the anions apart and the film unpolarised. Then r²SCAN relaxed it for up to about eight steps at one k-point, with the channel's inner planes held, and lined up the two sides by the potentials at their atoms. The insulator's edges are medians over 6 cells of the glass alone, which PET-MAD quenched and r²SCAN relaxed. They are from PBE0 with 1/ε∞ of exact exchange, in one snapshot of PET-MAD's zero-point and 300 K vibrations. The channel's edges are HSE06's at r²SCAN's lattice, with the valence edge raised as spin–orbit coupling raises r²SCAN's. The code is our DFT code, but for the channel's lattice and spin–orbit shift and the glass's ε∞, which are VASP's.", "check_against_measurements": {"summary": "This method failed its check, against internal photoemission from one group on 12 channels and photoemission from seven groups on silicon. Between channels, a change in the insulator's conduction edge over the channel's valence edge was 0.68 eV off (root mean square), where 0.5 was allowed and predicting no change gives 0.70. A change of insulator was 0.69 eV off for electrons, against 0.64, and 0.87 for holes, against 0.92. Without silica, both were about twice as far off as predicting no change. Against internal photoemission, the conduction edges of insulators other than silica lay 0.5 eV too low on silicon, on average, and 0.5 eV too high on germanium. Barriers for holes were 0.7 eV too high on average, and Al₂O₃'s and HfO₂'s on silicon 0.9 to 2.3 eV too high. Nine of the alloy channels weren't compared, SiGe among them. The channel's gap, which the barrier for electrons subtracts, is unchecked, as are the density, the permittivity and the bonds.", "properties": {}}, "caveats": ["The potential feels no long-range field, and it sets where the ions near the interface end up, and so the interface's dipole. Melting eight pairs again in r²SCAN moved their mean barriers by up to 0.7 eV, and the standard errors leave that out.", "A stack has a gap if r²SCAN gives it over 0.3 eV at its one k-point. The others are averaged in, and the mean is unsound if they are the majority.", "By our own rule, a cell is partly crystallised if its cations' strongest Bragg peak is over half a perfect crystal's. Glassy ones have 0.15 to 0.4 of it, and some lie between.", "The hybrid's gaps of these glasses can miss those of real films by about 2 eV either way. Silica's is 9.9 eV against a measured 8.9 (Afanas'ev and Stesmans, 2000)."], "against_photoemission": "This very pair wasn't compared. In the check's Ta₂O₅ on Si, the barrier for holes is 0.53 eV above one group's measured value. This design may miss by another amount.", "this_stack": {"electron_barrier_ev": 1.273, "hole_barrier_ev": 3.659, "r2scan_gap_at_one_k_point_ev": 1.126}, "mean_of_all_stacks": {"electron_barrier_ev": 0.693, "hole_barrier_ev": 4.24, "percent_with_a_gap": 80.0}, "partly_crystallised": false, "strongest_bragg_peak_of_the_cations": 0.255, "mean_atom_of_the_channel_faces": {"bonds_to_insulator_anions": 2.0, "bonds_to_insulator_cations": 0.0, "bonds_along_the_face": 0.0, "share_with_under_four_bonds": 0.0}, "largest_force_left_ev_angstrom": 0.078, "quench_ps": 14.1, "structure_from_learned_potential": {"lattice_angstrom": [[10.99, 0.0, 0.0], [0.0, 10.99, 0.0], [0.0, 0.0, 32.467]], "sites_fractional": [["Si", 0.0279, 0.0312, 0.417], ["Si", 0.2321, 0.2281, 0.4221], ["Si", 0.9747, 0.4867, 0.425], ["Si", 0.2665, 0.7696, 0.4239], ["Si", 0.4671, 0.9765, 0.4268], ["Si", 0.7791, 0.2742, 0.4285], ["Si", 0.5197, 0.5187, 0.4256], ["Si", 0.7262, 0.7187, 0.4247], ["Ge", 0.1211, 0.3767, 0.3837], ["Si", 0.3761, 0.1222, 0.3817], ["Ge", 0.1261, 0.8732, 0.38], ["Si", 0.3796, 0.6287, 0.3834], ["Ge", 0.6265, 0.371, 0.3849], ["Si", 0.8771, 0.1371, 0.3812], ["Ge", 0.6184, 0.8713, 0.3856], ["Si", 0.8703, 0.6227, 0.3809], ["Si", 0.0012, 0.2536, 0.3379], ["Ge", 0.252, 0.0012, 0.3373], ["Si", 0.9969, 0.7477, 0.3392], ["Ge", 0.2517, 0.5026, 0.3406], ["Si", 0.501, 0.2488, 0.3404], ["Ge", 0.749, 0.0008, 0.3414], ["Si", 0.4998, 0.75, 0.339], ["Ge", 0.7474, 0.4967, 0.3383], ["Si", 0.1236, 0.1264, 0.2962], ["Si", 0.3764, 0.3736, 0.2962], ["Si", 0.1236, 0.6264, 0.2962], ["Si", 0.3764, 0.8736, 0.2962], ["Si", 0.6236, 0.1264, 0.2962], ["Si", 0.8764, 0.3736, 0.2962], ["Si", 0.6236, 0.6264, 0.2962], ["Si", 0.8764, 0.8736, 0.2962], ["Si", 0.9986, 0.0014, 0.2548], ["Si", 0.2514, 0.2486, 0.2548], ["Si", 0.9986, 0.5014, 0.2548], ["Si", 0.2514, 0.7486, 0.2548], ["Si", 0.4986, 0.0014, 0.2548], ["Si", 0.7514, 0.2486, 0.2548], ["Si", 0.4986, 0.5014, 0.2548], ["Si", 0.7514, 0.7486, 0.2548], ["Ge", 0.1236, 0.3736, 0.2125], ["Si", 0.3764, 0.1264, 0.2125], ["Ge", 0.1236, 0.8736, 0.2125], ["Si", 0.3764, 0.6264, 0.2125], ["Ge", 0.6236, 0.3736, 0.2125], ["Si", 0.8764, 0.1264, 0.2125], ["Ge", 0.6236, 0.8736, 0.2125], ["Si", 0.8764, 0.6264, 0.2125], ["Si", 0.9986, 0.2486, 0.1692], ["Ge", 0.2514, 0.0014, 0.1692], ["Si", 0.9986, 0.7486, 0.1692], ["Ge", 0.2514, 0.5014, 0.1692], ["Si", 0.4986, 0.2486, 0.1692], ["Ge", 0.7514, 0.0014, 0.1692], ["Si", 0.4986, 0.7486, 0.1692], ["Ge", 0.7514, 0.5014, 0.1692], ["Si", 0.1236, 0.1264, 0.1269], ["Si", 0.3764, 0.3736, 0.1269], ["Si", 0.1236, 0.6264, 0.1269], ["Si", 0.3764, 0.8736, 0.1269], ["Si", 0.6236, 0.1264, 0.1269], ["Si", 0.8764, 0.3736, 0.1269], ["Si", 0.6236, 0.6264, 0.1269], ["Si", 0.8764, 0.8736, 0.1269], ["Si", 0.0006, 0.9981, 0.0856], ["Si", 0.2554, 0.2464, 0.0845], ["Si", 0.9965, 0.5001, 0.0849], ["Si", 0.2542, 0.7477, 0.0866], ["Si", 0.4974, 0.0014, 0.0852], ["Si", 0.7498, 0.2518, 0.0855], ["Si", 0.4954, 0.5, 0.0871], ["Si", 0.7575, 0.7466, 0.0853], ["Ge", 0.1217, 0.3693, 0.0447], ["Si", 0.3797, 0.1243, 0.0401], ["Ge", 0.1251, 0.8651, 0.0447], ["Si", 0.3765, 0.6236, 0.0449], ["Ge", 0.6097, 0.3695, 0.0448], ["Si", 0.882, 0.131, 0.0452], ["Ge", 0.6248, 0.8702, 0.0461], ["Si", 0.8802, 0.6261, 0.0402], ["Si", 0.0239, 0.2265, 0.0014], ["Ge", 0.2328, 0.0082, 0.9995], ["Si", 0.0329, 0.7233, 0.9997], ["Ge", 0.2366, 0.508, 0.0023], ["Si", 0.5202, 0.2278, 0.9965], ["Ge", 0.7361, 0.0204, 0.0059], ["Si", 0.5153, 0.7323, 0.0049], ["Ge", 0.7145, 0.5211, 0.0052], ["O", 0.9577, 0.0258, 0.6389], ["O", 0.1079, 0.3346, 0.7383], ["Ta", 0.3877, 0.3476, 0.5065], ["O", 0.8168, 0.3294, 0.7154], ["O", 0.3361, 0.7218, 0.8266], ["O", 0.2907, 0.881, 0.6508], ["O", 0.0964, 0.3217, 0.819], ["O", 0.8665, 0.0808, 0.7172], ["O", 0.5227, 0.2546, 0.5161], ["Ta", 0.678, 0.0784, 0.8989], ["O", 0.6533, 0.3774, 0.8343], ["O", 0.957, 0.7984, 0.8661], ["O", 0.5645, 0.5634, 0.6968], ["B", 0.0604, 0.8252, 0.8443], ["O", 0.7176, 0.1574, 0.5608], ["O", 0.9696, 0.975, 0.4593], ["Ta", 0.9049, 0.6171, 0.882], ["O", 0.4874, 0.0539, 0.6316], ["Ta", 0.3278, 0.0506, 0.6518], ["O", 0.5504, 0.988, 0.9259], ["O", 0.2588, 0.6485, 0.579], ["Ta", 0.4064, 0.9719, 0.7697], ["O", 0.0141, 0.751, 0.5002], ["O", 0.9888, 0.547, 0.7338], ["O", 0.9892, 0.813, 0.9641], ["O", 0.6289, 0.347, 0.671], ["O", 0.9742, 0.1537, 0.7931], ["O", 0.3176, 0.4178, 0.7003], ["O", 0.2944, 0.2592, 0.5491], ["Ta", 0.5319, 0.2626, 0.814], ["O", 0.8852, 0.8215, 0.6908], ["O", 0.7251, 0.4292, 0.9599], ["O", 0.5704, 0.1614, 0.7019], ["O", 0.9485, 0.5578, 0.818], ["Ta", 0.8511, 0.3714, 0.927], ["O", 0.945, 0.9509, 0.549], ["O", 0.7951, 0.766, 0.4659], ["Ta", 0.0484, 0.4539, 0.7835], ["O", 0.3459, 0.9931, 0.8772], ["O", 0.027, 0.0038, 0.9139], ["B", 0.0648, 0.2004, 0.8174], ["O", 0.9688, 0.2899, 0.9604], ["O", 0.2542, 0.9065, 0.771], ["O", 0.7641, 0.2236, 0.9133], ["Ta", 0.8415, 0.2097, 0.7582], ["O", 0.49, 0.8561, 0.8013], ["O", 0.3167, 0.4829, 0.8825], ["O", 0.6246, 0.6179, 0.4392], ["O", 0.156, 0.8795, 0.8622], ["O", 0.1273, 0.1219, 0.8424], ["O", 0.7406, 0.9336, 0.6194], ["Ta", 0.6331, 0.1081, 0.5085], ["Ta", 0.2038, 0.2863, 0.6942], ["Ta", 0.3489, 0.3283, 0.9128], ["Ta", 0.9688, 0.6659, 0.6936], ["O", 0.4925, 0.7959, 0.8717], ["Ta", 0.7173, 0.4668, 0.7039], ["O", 0.8838, 0.3648, 0.7874], ["O", 0.7479, 0.9757, 0.502], ["O", 0.7897, 0.9792, 0.9564], ["B", 0.4426, 0.7895, 0.8338], ["O", 0.27, 0.9718, 0.9472], ["O", 0.6615, 0.9603, 0.6992], ["B", 0.6407, 0.224, 0.6732], ["O", 0.131, 0.1247, 0.4348], ["O", 0.3348, 0.6455, 0.6575], ["O", 0.4715, 0.2698, 0.9514], ["B", 0.0776, 0.6738, 0.4756], ["O", 0.5229, 0.0423, 0.4668], ["O", 0.355, 0.6752, 0.7437], ["O", 0.6916, 0.1923, 0.7803], ["O", 0.3633, 0.8742, 0.4402], ["B", 0.5681, 0.0374, 0.7034], ["Ta", 0.1973, 0.2676, 0.5964], ["Ta", 0.7704, 0.4836, 0.8152], ["O", 0.0891, 0.613, 0.8797], ["O", 0.6341, 0.137, 0.9882], ["Ta", 0.398, 0.5676, 0.7023], ["O", 0.61, 0.6329, 0.9865], ["O", 0.2149, 0.0669, 0.6073], ["O", 0.7277, 0.2071, 0.469], ["O", 0.861, 0.4272, 0.8715], ["O", 0.074, 0.6548, 0.648], ["Ta", 0.0427, 0.0169, 0.5907], ["O", 0.1806, 0.5666, 0.7915], ["O", 0.8177, 0.7303, 0.917], ["O", 0.0718, 0.783, 0.8051], ["O", 0.1922, 0.7067, 0.4619], ["O", 0.4339, 0.2887, 0.8641], ["O", 0.1213, 0.1234, 0.9895], ["O", 0.1324, 0.6238, 0.9852], ["O", 0.4739, 0.3606, 0.7757], ["O", 0.099, 0.3005, 0.6508], ["O", 0.8227, 0.5753, 0.6767], ["Ta", 0.4154, 0.885, 0.9169], ["O", 0.7119, 0.1536, 0.6477], ["Ta", 0.639, 0.0547, 0.5987], ["O", 0.2333, 0.2078, 0.9114], ["O", 0.7519, 0.6205, 0.8493], ["Ta", 0.8938, 0.8861, 0.9194], ["O", 0.1166, 0.8555, 0.5972], ["O", 0.1105, 0.7436, 0.7223], ["O", 0.6034, 0.1203, 0.8527], ["O", 0.2882, 0.4281, 0.9591], ["O", 0.0551, 0.1848, 0.5742], ["B", 0.2695, 0.5251, 0.5692], ["Ta", 0.8202, 0.9751, 0.6743], ["O", 0.5498, 0.0072, 0.5518], ["Ta", 0.8903, 0.8812, 0.497], ["O", 0.2483, 0.117, 0.7011], ["Ta", 0.1802, 0.0411, 0.8896], ["O", 0.3192, 0.2386, 0.6397], ["O", 0.8775, 0.3825, 0.4412], ["O", 0.4235, 0.1189, 0.793], ["O", 0.4611, 0.4572, 0.4663], ["O", 0.455, 0.9846, 0.7132], ["O", 0.3028, 0.7316, 0.9146], ["O", 0.3481, 0.4914, 0.5391], ["O", 0.7914, 0.9707, 0.8784], ["O", 0.4489, 0.8141, 0.9712], ["Ta", 0.1999, 0.7331, 0.77], ["O", 0.7155, 0.5196, 0.7599], ["Ta", 0.2105, 0.7395, 0.6251], ["Ta", 0.2528, 0.6341, 0.8732], ["O", 0.2006, 0.443, 0.5908], ["O", 0.0293, 0.5624, 0.4643], ["O", 0.9278, 0.5314, 0.9333], ["O", 0.2871, 0.2798, 0.4652]]}, "structure_after_r2scan": {"lattice_angstrom": [[10.99, 0.0, 0.0], [0.0, 10.99, 0.0], [0.0, 0.0, 32.467]], "sites_fractional": [["Si", 0.029, 0.03, 0.4154], ["Si", 0.2311, 0.2272, 0.4202], ["Si", 0.9752, 0.4866, 0.423], ["Si", 0.2681, 0.7699, 0.422], ["Si", 0.467, 0.976, 0.4244], ["Si", 0.7807, 0.2751, 0.4257], ["Si", 0.5195, 0.5191, 0.4234], ["Si", 0.7254, 0.7177, 0.4229], ["Ge", 0.122, 0.3773, 0.383], ["Si", 0.3763, 0.1231, 0.3809], ["Ge", 0.1256, 0.8719, 0.3791], ["Si", 0.3796, 0.6288, 0.3823], ["Ge", 0.6256, 0.3703, 0.384], ["Si", 0.8781, 0.1358, 0.3805], ["Ge", 0.6195, 0.8716, 0.3849], ["Si", 0.871, 0.6235, 0.3802], ["Si", 0.0017, 0.2535, 0.3374], ["Ge", 0.2521, 0.0015, 0.3366], ["Si", 0.9966, 0.7473, 0.3382], ["Ge", 0.2521, 0.5029, 0.3396], ["Si", 0.5008, 0.2485, 0.3393], ["Ge", 0.7495, 0.0008, 0.3405], ["Si", 0.5004, 0.7502, 0.3383], ["Ge", 0.7477, 0.4969, 0.3377], ["Si", 0.1236, 0.1264, 0.2962], ["Si", 0.3764, 0.3736, 0.2962], ["Si", 0.1236, 0.6264, 0.2962], ["Si", 0.3764, 0.8736, 0.2962], ["Si", 0.6236, 0.1264, 0.2962], ["Si", 0.8764, 0.3736, 0.2962], ["Si", 0.6236, 0.6264, 0.2962], ["Si", 0.8764, 0.8736, 0.2962], ["Si", 0.9986, 0.0014, 0.2548], ["Si", 0.2514, 0.2486, 0.2548], ["Si", 0.9986, 0.5014, 0.2548], ["Si", 0.2514, 0.7486, 0.2548], ["Si", 0.4986, 0.0014, 0.2548], ["Si", 0.7514, 0.2486, 0.2548], ["Si", 0.4986, 0.5014, 0.2548], ["Si", 0.7514, 0.7486, 0.2548], ["Ge", 0.1236, 0.3736, 0.2125], ["Si", 0.3764, 0.1264, 0.2125], ["Ge", 0.1236, 0.8736, 0.2125], ["Si", 0.3764, 0.6264, 0.2125], ["Ge", 0.6236, 0.3736, 0.2125], ["Si", 0.8764, 0.1264, 0.2125], ["Ge", 0.6236, 0.8736, 0.2125], ["Si", 0.8764, 0.6264, 0.2125], ["Si", 0.9986, 0.2486, 0.1692], ["Ge", 0.2514, 0.0014, 0.1692], ["Si", 0.9986, 0.7486, 0.1692], ["Ge", 0.2514, 0.5014, 0.1692], ["Si", 0.4986, 0.2486, 0.1692], ["Ge", 0.7514, 0.0014, 0.1692], ["Si", 0.4986, 0.7486, 0.1692], ["Ge", 0.7514, 0.5014, 0.1692], ["Si", 0.1236, 0.1264, 0.1269], ["Si", 0.3764, 0.3736, 0.1269], ["Si", 0.1236, 0.6264, 0.1269], ["Si", 0.3764, 0.8736, 0.1269], ["Si", 0.6236, 0.1264, 0.1269], ["Si", 0.8764, 0.3736, 0.1269], ["Si", 0.6236, 0.6264, 0.1269], ["Si", 0.8764, 0.8736, 0.1269], ["Si", 0.9991, 0.9995, 0.0851], ["Si", 0.2542, 0.2487, 0.0848], ["Si", 0.9954, 0.501, 0.0855], ["Si", 0.2528, 0.7495, 0.0861], ["Si", 0.4973, 0.0025, 0.0851], ["Si", 0.7491, 0.2517, 0.0851], ["Si", 0.4956, 0.4986, 0.0862], ["Si", 0.7549, 0.7495, 0.0853], ["Ge", 0.1197, 0.3713, 0.045], ["Si", 0.3806, 0.1284, 0.04], ["Ge", 0.1243, 0.8687, 0.0433], ["Si", 0.376, 0.6248, 0.0444], ["Ge", 0.6119, 0.3686, 0.0426], ["Si", 0.8794, 0.1317, 0.0438], ["Ge", 0.6238, 0.8733, 0.0448], ["Si", 0.8794, 0.6287, 0.0412], ["Si", 0.0217, 0.2305, 0.0013], ["Ge", 0.231, 0.0172, 0.0006], ["Si", 0.0283, 0.7257, 0.9999], ["Ge", 0.2319, 0.5119, 0.0032], ["Si", 0.5205, 0.2271, 0.9946], ["Ge", 0.7349, 0.0215, 0.0039], ["Si", 0.5166, 0.7316, 0.0048], ["Ge", 0.7178, 0.5241, 0.0051], ["O", 0.9526, 0.0214, 0.636], ["O", 0.0821, 0.3237, 0.7329], ["Ta", 0.3878, 0.3469, 0.504], ["O", 0.8036, 0.3252, 0.7134], ["O", 0.3155, 0.7137, 0.8203], ["O", 0.2846, 0.8778, 0.649], ["O", 0.0892, 0.3225, 0.8137], ["O", 0.8563, 0.0794, 0.7152], ["O", 0.5218, 0.2526, 0.5129], ["Ta", 0.6797, 0.081, 0.9004], ["O", 0.6348, 0.3919, 0.8288], ["O", 0.9618, 0.8025, 0.8635], ["O", 0.5501, 0.5471, 0.6929], ["B", 0.0632, 0.8299, 0.8406], ["O", 0.7059, 0.1567, 0.5594], ["O", 0.9724, 0.9699, 0.4575], ["Ta", 0.9114, 0.6164, 0.876], ["O", 0.4802, 0.0522, 0.6284], ["Ta", 0.322, 0.0466, 0.6516], ["O", 0.5482, 0.9779, 0.9208], ["O", 0.2506, 0.6446, 0.5755], ["Ta", 0.4033, 0.9681, 0.7688], ["O", 0.0161, 0.7494, 0.4979], ["O", 0.9726, 0.5448, 0.7279], ["O", 0.9792, 0.8102, 0.9632], ["O", 0.635, 0.3425, 0.6621], ["O", 0.9619, 0.1537, 0.7926], ["O", 0.2942, 0.4214, 0.6992], ["O", 0.2978, 0.2552, 0.5478], ["Ta", 0.5194, 0.2644, 0.8139], ["O", 0.8721, 0.8207, 0.6877], ["O", 0.7341, 0.441, 0.9575], ["O", 0.5701, 0.1652, 0.6975], ["O", 0.9497, 0.5555, 0.8135], ["Ta", 0.8539, 0.3766, 0.9249], ["O", 0.9374, 0.9455, 0.548], ["O", 0.7924, 0.7651, 0.4645], ["Ta", 0.0377, 0.4512, 0.7773], ["O", 0.342, 0.9973, 0.8765], ["O", 0.0296, 0.998, 0.9124], ["B", 0.0551, 0.2022, 0.8153], ["O", 0.9677, 0.2978, 0.9608], ["O", 0.2504, 0.9087, 0.7661], ["O", 0.7724, 0.2258, 0.9121], ["Ta", 0.8305, 0.2078, 0.7568], ["O", 0.4792, 0.8502, 0.8027], ["O", 0.3274, 0.5019, 0.8871], ["O", 0.6246, 0.6169, 0.4376], ["O", 0.1584, 0.8895, 0.8563], ["O", 0.118, 0.1276, 0.8414], ["O", 0.7321, 0.9259, 0.6169], ["Ta", 0.6357, 0.1082, 0.5049], ["Ta", 0.1896, 0.2829, 0.691], ["Ta", 0.3432, 0.3364, 0.9133], ["Ta", 0.9558, 0.6664, 0.6886], ["O", 0.448, 0.7702, 0.8718], ["Ta", 0.7097, 0.4643, 0.6986], ["O", 0.8712, 0.3651, 0.7848], ["O", 0.7525, 0.9812, 0.4975], ["O", 0.787, 0.9769, 0.954], ["B", 0.4195, 0.7799, 0.8311], ["O", 0.2733, 0.9855, 0.9477], ["O", 0.6513, 0.9595, 0.6966], ["B", 0.6447, 0.2206, 0.6682], ["O", 0.1316, 0.1233, 0.4333], ["O", 0.3268, 0.6401, 0.653], ["O", 0.4679, 0.2736, 0.95], ["B", 0.0803, 0.6725, 0.4735], ["O", 0.5233, 0.0426, 0.4644], ["O", 0.351, 0.6854, 0.7377], ["O", 0.6813, 0.1904, 0.7792], ["O", 0.3634, 0.8749, 0.4385], ["B", 0.5622, 0.0415, 0.7009], ["Ta", 0.1973, 0.262, 0.5936], ["Ta", 0.7612, 0.4887, 0.811], ["O", 0.0985, 0.6185, 0.8715], ["O", 0.6305, 0.1337, 0.9814], ["Ta", 0.385, 0.5656, 0.6992], ["O", 0.6132, 0.6348, 0.9859], ["O", 0.2101, 0.0655, 0.607], ["O", 0.7275, 0.2099, 0.4667], ["O", 0.8432, 0.4368, 0.8684], ["O", 0.0625, 0.6585, 0.6427], ["Ta", 0.039, 0.0141, 0.5879], ["O", 0.1724, 0.5602, 0.7758], ["O", 0.8208, 0.7246, 0.9114], ["O", 0.0699, 0.7824, 0.8016], ["O", 0.1949, 0.7053, 0.4598], ["O", 0.4212, 0.2984, 0.8622], ["O", 0.1187, 0.1284, 0.9875], ["O", 0.1258, 0.6244, 0.9851], ["O", 0.4553, 0.3493, 0.7732], ["O", 0.0906, 0.2959, 0.6463], ["O", 0.8115, 0.5735, 0.6702], ["Ta", 0.4034, 0.8878, 0.9185], ["O", 0.7161, 0.1425, 0.6453], ["Ta", 0.6295, 0.0448, 0.595], ["O", 0.2268, 0.2156, 0.9093], ["O", 0.7566, 0.6326, 0.8408], ["Ta", 0.8936, 0.8832, 0.9168], ["O", 0.1207, 0.856, 0.5912], ["O", 0.0978, 0.7429, 0.7177], ["O", 0.6027, 0.1347, 0.8556], ["O", 0.2778, 0.4268, 0.9598], ["O", 0.0568, 0.1787, 0.5695], ["B", 0.2657, 0.5212, 0.5667], ["Ta", 0.8106, 0.9773, 0.671], ["O", 0.5532, 0.9935, 0.5473], ["Ta", 0.8909, 0.8773, 0.4949], ["O", 0.2345, 0.1139, 0.6986], ["Ta", 0.1785, 0.0485, 0.8879], ["O", 0.3145, 0.2375, 0.6387], ["O", 0.8777, 0.3832, 0.4393], ["O", 0.419, 0.1118, 0.7942], ["O", 0.4607, 0.4564, 0.4639], ["O", 0.4472, 0.9946, 0.7117], ["O", 0.27, 0.7518, 0.9213], ["O", 0.3461, 0.4883, 0.5371], ["O", 0.7898, 0.9743, 0.8771], ["O", 0.4517, 0.8085, 0.9691], ["Ta", 0.1918, 0.7316, 0.7649], ["O", 0.7095, 0.5203, 0.7545], ["Ta", 0.2034, 0.7373, 0.6213], ["Ta", 0.2605, 0.6522, 0.8768], ["O", 0.1978, 0.4379, 0.5881], ["O", 0.0329, 0.5607, 0.4621], ["O", 0.9485, 0.5283, 0.9255], ["O", 0.2841, 0.2802, 0.4637]]}, "definitions": "The barrier for holes is the channel's valence edge less the insulator's, and that for electrons is the insulator's conduction edge less the channel's. By our own rule, the glass's valence edge passes over one filled level for every 20 anions, which in oxides usually puts it 0.2 to 0.7 eV under the highest, and with nitrogen can put it further. Its conduction edge passes over up to as many empty levels that are spread over fewer than ten atoms.", "run_times": ["r²SCAN and HSE06 on the channel's crystal in our DFT code (8 atoms): 120 s on 16 vCPUs (Intel Xeon).", "melt, quench and vibrations of the glass with PET-MAD, 6 runs (99 atoms): 1,955 to 2,280 s each on 4 vCPUs (AMD EPYC).", "r²SCAN relaxation of the glass in our DFT code, 6 runs (99 atoms): 195 to 463 s each on 16 vCPUs (AMD EPYC).", "levels of the glass in our DFT code, once with HSE06 and twice with dielectric-dependent PBE0, 6 runs (99 atoms): 195 to 840 s each on 16 vCPUs (AMD EPYC, Intel Xeon).", "melt and quench of the insulator on the channel with PET-MAD, 10 runs (216 atoms): 594 to 1,890 s each on 16 vCPUs (AMD EPYC, Intel Xeon).", "r²SCAN relaxation of the stack in our DFT code, 10 runs (216 atoms): 143 to 432 s each on 16 vCPUs (AMD EPYC, Intel Xeon)."]}